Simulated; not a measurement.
{"formula": "HfTa2P", "space_group": "Cmcm", "property": "relaxed structure and formation energy", "method": {"name": "r²SCAN", "program": "dft", "known_error": "On compounds other than oxides and halides in our tests, it missed measured formation enthalpies by 0.06 eV per atom and volumes by 1.6% on average. Its competing phases and elements may have used one too. Put on one zero, their energies agreed within 0.13 meV per atom in nine of ten, but about one magnetic run in fifty ended in another state."}, "notes": ["A learned potential took the relaxation's first steps, and DFT finished it. No distortion of lower symmetry was looked for, except any that an order of spins or orbitals brings, so the crystal may be unstable against one.", "The values with spin–orbit coupling rest on a further run, with no atom moved. All the others leave it out.", "The hull is built from a list of measured and predicted phases of these elements, in the same method. Most of those were relaxed by a learned potential and then loosely by DFT, which in a few left the potential's cell as it was.", "In our tests the cohesive energies of 22 transition metals missed by 0.4 eV per atom on average, and a compound carries its elements' errors in proportion.", "The states at the Fermi level are averaged over about 0.1 eV.", "Our list of phases has no other structure of this formula, so none was compared."], "structure": {"cell": {"a": 3.503, "b": 9.871, "c": 7.952}, "sites": [["Hf", "4c", 0, 0.0432, 0.25], ["Ta", "8f", 0, 0.3527, 0.0534], ["P", "4c", 0, 0.7553, 0.25]], "relaxed_in": "r²SCAN", "before_relaxation": {"source": "a calculated one from the Alexandria database", "space_group": "Cmcm", "cell": {"a": 3.519, "b": 9.906, "c": 7.979}, "sites": [["Hf", "4c", 0, 0.0435, 0.25], ["Ta", "8f", 0, 0.3535, 0.0533], ["P", "4c", 0, 0.7555, 0.25]]}}, "values": {"formation_energy_eV_per_atom": -0.797, "energy_above_hull_meV_per_atom": 3, "cohesive_energy_eV_per_atom": 7.21, "band_gap_eV": 0.0, "states_at_fermi_level_per_eV_per_atom": 0.39, "unenhanced_sommerfeld_coefficient_mJ_per_K2_per_mol_of_atoms": 0.92, "density_g_per_cm3": 13.8, "volume_Å3_per_atom": 17.19, "magnetic_order": "none", "formation_energy_with_spin_orbit_eV_per_atom": -0.803, "band_gap_with_spin_orbit_eV": 0.0, "states_at_fermi_level_with_spin_orbit_per_eV_per_atom": 0.41, "dimensions_of_bonding": 3, "is_polar": false, "nearest_neighbours_Å": {"Ta–P": 2.54, "Hf–P": 2.73}, "neighbours": {"Hf": "3 P (2 at 2.73 and 1 at 2.84 Å), 10 Ta (4 at 3.01, 4 at 3.15 and 2 at 3.43 Å) and 2 Hf at 3.50 Å", "Ta": "3 P (2 at 2.54 and 1 at 2.64 Å), 6 Ta (4 at 2.81 to 3.13 and 2 at 3.50 Å) and 5 Hf (2 at 3.01, 2 at 3.15 and 1 at 3.43 Å)", "P": "6 Ta (4 at 2.54 and 2 at 2.64 Å) and 3 Hf (2 at 2.73 and 1 at 2.84 Å)"}, "lowest_mixture_of_other_formulas": [{"formula": "HfTaP", "space_group": "Pnma", "share_of_atoms": 0.75, "formation_energy_eV_per_atom": -1.063, "structure_is_by_analogy": true}, {"formula": "Ta", "space_group": "P-42_1m", "share_of_atoms": 0.25, "formation_energy_eV_per_atom": -0.01, "lies_below_the_elements_reference": true, "structure_is_from": "the Materials Project"}], "energy_above_that_mixture_meV_per_atom": 3}, "notes_on_the_results": {"notes": ["Through its 3 P, Hf shares edges with 2 Ta, and corners with 6 Hf (Hf–P–Hf 80 to 140°) and 14 Ta. Through its 3 P, Ta shares edges with 1 Hf and 3 Ta, and corners with 7 Hf and 9 Ta (Ta–P–Ta 87 to 136°).", "The formation energy is relative to hcp Hf, bcc Ta and black P (measured enthalpies usually start from red P or else from white P, which lies higher).", "The relaxed crystal is itself among the listed phases, one from Alexandria.", "No lower state came from starting with parallel spins."]}, "run_times": {"relaxation_and_ground_state": ["The learned potential PET-MAD, first guess at the structure, which DFT may not use (8 atoms): 15 s on 4 vCPUs (Intel Xeon).", "r²SCAN single point, 5 runs (8 atoms): from 11 s (240 k-points, light settings) to 22 s (600 k-points) on 4 vCPUs (AMD EPYC), summing to 80 s.", "r²SCAN relaxation, 2 runs (8 atoms): 13 s (600 k-points, 5 steps) and 15 s (288 k-points, 7 steps) on 16 vCPUs (AMD EPYC).", "r²SCAN single point with band energies (8 atoms, 324 k-points, bands at 286 k-points): 13 s on 16 vCPUs (AMD EPYC).", "r²SCAN single point with density of states (8 atoms, 144 k-points, 1,152-point k-mesh for the density of states): 13 s on 4 vCPUs (AMD EPYC).", "r²SCAN+SOC single point with density of states (8 atoms, 144 k-points, 1,152-point k-mesh for the density of states): 25 s on 16 vCPUs (AMD EPYC).", "Together these used 25 vCPU-minutes."]}}